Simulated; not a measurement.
{"formula": "Sc3Ir4Ga", "space_group": "Pmmm", "property": "Bader charges", "method": {"name": "r²SCAN, with Bader's analysis of the density", "program": "our DFT code", "known_error": "In our tests on over 100 crystals, our DFT code's and VASP's mean charges of an element differed by 0.01 e in the median, and by about 0.3 e at most, in perchlorates, where our DFT code's match a calculation with all the electrons."}, "notes": ["Sites are numbered by element in the order of the structure's list, and are given only where an element's atoms differ by 0.05 e or more.", "A Bader charge is not an oxidation state: in a salt it's usually smaller, and in an alloy it also counts how the atoms share the space.", "Our own script averages the atoms' charges, and gives any maximum of the density on a bond between two like atoms of a non-metal or metalloid to those atoms.", "Electrons between the atoms, as in an electride, count as an atom's unless the density has a maximum there.", "The values leave out spin–orbit coupling."], "values": {"mean_charges_e": {"Sc": 1.63, "Ir": -1.39, "Ga": 0.66}, "charges_of_unlike_sites_e": {"Ir1": -1.6, "Ir2": -1.16, "Ir3": -1.4}, "mean_basin_volumes_Å3": {"Sc": 9.2, "Ir": 21.9, "Ga": 11.4}}, "structure": {"cell": {"a": 3.222, "b": 4.429, "c": 8.858}, "sites": [["Sc", "1a", 0, 0, 0], ["Sc", "2r", 0, 0.5, 0.2573], ["Ir", "1f", 0.5, 0.5, 0], ["Ir", "1h", 0.5, 0.5, 0.5], ["Ir", "2s", 0.5, 0, 0.2595], ["Ga", "1c", 0, 0, 0.5]], "relaxed_in": "r²SCAN", "starting_structure": "a calculated one from the Alexandria database"}, "ground_state": {"method": "r²SCAN", "program": "our DFT code", "energy_above_hull_meV_per_atom": 26, "magnetic_order": "none"}, "notes_on_the_results": {"notes": ["The remaining notes are on the crystal's structure and ground state.", "Another structure of this formula, one built by analogy with a form of Sc₃Rh₄Ga, in space group R-3m, lies 11 meV per atom below the crystal."]}, "run_times": {"this_property": ["Our DFT code, r²SCAN single point with Bader charges (8 atoms, 704 k-points): 37 s on 4 vCPUs (AMD EPYC)."]}}